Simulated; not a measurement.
{"formula": "Na2Li2ZnTeO6", "space_group": "C2", "property": "effective masses", "method": {"name": "r²SCAN without spin–orbit coupling or phonons, as the bare bands' conductivity masses, averaged over each edge's carriers at 300 K", "program": "The DFT code and BoltzTraP2 26.3.1", "known_error": "We have no test on bands as narrow as its holes', whose masses depend strongly on the functional, and whose real carriers often hop as small polarons, while in our tests the electrons' masses of 12 semiconductors were 8% off HSE06's."}, "notes": ["A carrier's mass is the harmonic mean over directions.", "The distance to the next band is the least at one k-point, among the states within 0.1 eV of the edge.", "Coordinates of k are in the reciprocal axes of the conventional cell.", "The remaining notes are on the crystal's structure and ground state.", "The gap in r²SCAN is typically 20 to 30% too narrow, by our tests."], "caution": "Some of these results are doubtful; see the notes after them.", "values": {"electron_mass_mₑ": 0.47, "electron_masses_by_direction_mₑ": {"along b": 0.45, "normal to the bc plane": 0.47, "along c": 0.49}, "electron_density_of_states_mass_mₑ": 0.46, "effective_density_of_conduction_states_at_300_K_per_cm3": 7.8e+18, "conduction_bottom_at": "Γ", "distance_to_the_next_conduction_band_eV": 3.75, "hole_mass_mₑ": 6.5, "hole_masses_by_direction_mₑ": {"at 6° from a": 4.5, "along b": 7.7, "at 6° from the normal to the ab plane": 9.2}, "hole_density_of_states_mass_mₑ": 11, "effective_density_of_valence_states_at_300_K_per_cm3": 8.9e+20, "valence_top_at": "zone-boundary point k = (0, 0, 0.5)", "distance_to_the_next_valence_band_eV": 0.02}, "structure": {"cell": {"a": 5.3, "b": 9.184, "c": 5.399, "beta": 106.73}, "sites": [["Na", "2a", 0, 0, 0], ["Na", "2a", 0, 0.3159, 0], ["Li", "2a", 0, 0.6414, 0], ["Li", "2b", 0, 0.1734, 0.5], ["Zn", "2b", 0, 0.8376, 0.5], ["Te", "2b", 0, 0.5056, 0.5], ["O", "4c", 0.2024, 0.6575, 0.7219], ["O", "4c", 0.2219, 0.3539, 0.701], ["O", "4c", 0.2345, 0.5065, 0.2832]], "relaxed_in": "r²SCAN", "starting_structure": "a calculated one from the Open Quantum Materials Database"}, "ground_state": {"method": "r²SCAN", "program": "dft", "energy_above_hull_meV_per_atom": 0, "magnetic_order": "none"}, "notes_on_the_results": {"notes": ["HSE06 puts the valence top near k = (0.43, 0.98, −0.34), so the holes' masses may differ from these."]}, "run_times": {"this_property": ["r²SCAN single point with band energies, 4 runs (12 atoms, 80 k-points): from 7 s (bands at 150 k-points) to 21 s (bands at 308 k-points) on 16 vCPUs, summing to 50 s.", "r²SCAN single point with band energies (12 atoms, 80 k-points, bands at 110 k-points): 46 s on 4 vCPUs (Intel Xeon).", "BoltzTraP2, band interpolation and Boltzmann transport (12 atoms, 3 bands, 528 irreducible k-points): 12 s on 4 vCPUs (Intel Xeon).", "Together these used 17 vCPU-minutes."]}}